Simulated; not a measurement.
{"formula": "ZnIn2S4", "space_group": "Fd-3m", "property": "point defect", "of": {"defect": "Zn vacancy"}, "method": {"name": "r²SCAN supercell at one k-point, searched from several starting structures in PBEsol, corrected for its size, and set against HSE06's band edges", "program": "VASP 6.6.1, with our DFT code for the band edges and the permittivity, and pydefect 0.10.1 for the correction"}, "notes": ["At a charge of 0 or above, the vacancy's holes can bond the anions around it in many ways. So further starting structures brought those anions together, or moved one towards the empty site. The most promising new structures, if any, were also relaxed in r²SCAN, and count where it finds them clearly lower. A still lower one isn't ruled out.", "The remaining notes are on the crystal's structure and ground state.", "The gap in r²SCAN is typically 20 to 30% too narrow, by our tests."], "caution": "Some of these results are doubtful; see the notes after them.", "values": {"host_band_gap_eV": 2.36, "stable_charges": [4, 2, -2], "further_charges_may_be_stable": true, "transition_levels": [{"charges": "+4/+2", "above_valence_band_eV": 0.81, "below_conduction_band_eV": 1.55}, {"charges": "+2/-2", "above_valence_band_eV": 0.9, "below_conduction_band_eV": 1.46}], "formation_energy_with_fermi_level_at_valence_band_top_eV": {"+4": -1.75, "+2": -0.13, "+1": 1.23, "0": 2.35, "-2": 3.46}, "formation_energy_with_fermi_level_in_mid_gap_eV": 1.1, "growth_for_these_energies": {"favours_the_defect": "most", "chemical_potentials_from_elements_at_0_K_eV": {"Zn": -1.96}, "in_equilibrium_with": ["elemental S", "solid ZnS from the Materials Project"]}, "opposite_growth": {"chemical_potentials_from_elements_at_0_K_eV": {"Zn": -0.94}, "in_equilibrium_with": ["solid In₂S₃ from the Materials Project", "solid ZnS from the Materials Project", "solid InS from the Materials Project"], "adds_to_formation_energy_eV": 1.03}, "capture_of_a_carrier": {"charge_before": 1, "captures": "hole", "zero_phonon_line_eV": 1.36, "relaxation_energy_eV": 0.75, "mean_phonon_energy_meV": 25, "huang_rhys_factor": 30.6, "classical_barrier_to_nonradiative_capture_eV": 0.12, "emission_peak_if_radiative_eV": 0.61, "emission_width_at_300_K_eV": 0.48}}, "structure": {"origin_choice": 2, "cell": {"a": 10.641}, "sites": [["Zn", "8a", 0.125, 0.125, 0.125], ["In", "16d", 0.5, 0.5, 0.5], ["S", "32e", 0.254, 0.254, 0.254]], "relaxed_in": "r²SCAN", "starting_structure": "a calculated one from the Materials Project"}, "ground_state": {"method": "r²SCAN", "program": "our DFT code", "energy_above_hull_meV_per_atom": 0, "magnetic_order": "none"}, "notes_on_the_results": {"notes": ["Charges from +4 to −2 were calculated, in a supercell of 56 atoms whose images lie 10.6 Å apart. There, at one mean-value k-point, away from Γ, VASP relaxed 38 defect structures with PBEsol, and then, with r²SCAN, the best at each charge that the defect held. A relaxation stops, often at its first step in the second functional, once it is predicted to gain under 4 meV more in the first or 8 meV in the second, and that gain is counted. One that runs out of steps may have up to 50 meV left. The size correction (after Kumagai and Oba) uses a static permittivity of 13.0.", "Aligned by the mean electrostatic potential, HSE06's valence-band top lies 0.37 eV below r²SCAN's, and its conduction-band bottom 0.12 eV above r²SCAN's, whose gap is 1.87 eV with the supercell's settings. Unless it is said below, a deep level stays put while those edges move, so its depth changes by that edge's shift.", "The level (+4/+2) takes more than one electron at once, and there the charge +3 lies at most 0.81 eV higher (which is what a free hole adds to the charge of +2), so the size of any negative U isn't known. The level (+2/−2) takes more than one electron at once (negative U), and there the charge +1 lies 0.46 eV higher, 0 lies 0.68 eV higher and −1 lies 0.36 eV higher with its hole self-trapped (and its self-interaction taken out).", "At a charge of −2, its 4 nearest S (at first 2.38 Å away) move about 0.05 Å outwards. At a charge of +2, one S atom nearby moves 3.0 Å, into the empty site, and then has 3 S at 2.15 to 2.60 Å. At a charge of +4, one S atom nearby moves 2.1 Å, into the empty site, and then has 2 S at 1.98 to 2.08 Å, while one other S atom moves 2.0 Å towards the site, and 4 atoms have between them formed 3 S–S bonds of 1.98 to 2.08 Å.", "At a charge of 0 it or the atoms near it can rearrange, but the best such structure that was found misses being stable by 0.68 eV where it comes nearest: one S atom nearby moves 1.6 Å towards the site, and then has 1 S at 2.06 Å.", "At a charge of +1 the defect can capture a hole from the valence-band top, which frees 1.36 eV. The atoms then move, by 4.3 amu^½ Å in mass-weighted distance, and give 0.75 eV to phonons, so the emission peaks at 0.61 eV. Of that relaxation, 0.09 eV is the correction for the cell's size, mostly for the ions' polarisation beyond it. The motion and its forces are only those within the cell. By the forces that set off that motion, the phonons' mean energy is 25 meV, and so the Huang–Rhys factor is 31. That makes the band 0.32 eV wide at half its height in the cold, and 0.48 eV at 300 K. The two states' parabolas cross 0.12 eV up, which is the classical barrier to capture without light. Any error in HSE06's gap passes into these energies. This capture is at the level (+2/+1), 1.36 eV above the valence-band top and 1.00 eV below the conduction-band bottom. That isn't among the levels above, since the state at a charge of +1 misses being stable by 0.46 eV where it comes nearest. In that state, with one unpaired electron and 53% of the atoms' spin on one S, one S atom nearby moves 2.9 Å, into the empty site, and then has 2 S at 2.14 to 2.32 Å. Stiff modes rule the phonons' mean energy, so the Huang–Rhys factor is a lower bound. In our tests in GaN, this method's emission peaks were 0.15 to 0.9 eV too low.", "With the Fermi level at the valence-band top, the formation energy is 2.92 eV at a charge of −1. By these runs that charge is never stable.", "With the Fermi level less than 0.44 eV above the valence-band top, or less than 0.63 eV below the conduction-band bottom, its energy is below zero, so it would form until it had pushed the Fermi level back.", "At a charge of +2 it has in effect become S on Zn's site beside a vacancy of S. No barrier to that change was calculated, so a plain vacancy may persist, with other levels. Only the nearest neighbours are listed, so longer bonds may be left out."], "on_the_method": {"known_error": "This sort of defect wasn't checked systematically, but donors' levels deeper than 0.1 eV were 0.4 eV from measured ones on average, and anion vacancies' 0.6 eV; formation energies were 0.5 eV off for Schottky and Frenkel pairs, nearly all in halides, and a like calculation of neutral oxygen vacancies was 0.8 eV off."}}, "run_times": {"this_property": ["Our DFT code, r²SCAN single point (14 atoms, 3×3×3 k-mesh): 7 s on 4 vCPUs (Intel Xeon).", "Our DFT code, HSE06 single point with band energies (14 atoms, 3×3×3 k-mesh, bands at 1 k-point): 37 s on 16 vCPUs (Intel Xeon).", "Our DFT code, r²SCAN single point with band energies (14 atoms, 4×4×4 k-mesh, bands at 4 k-points): 8 s on 4 vCPUs (Intel Xeon).", "Our DFT code, r²SCAN DFPT Γ-point phonons, permittivity and Born charges with their ground state (14 atoms, 4×4×4 k-mesh, further k-points of its own for the field's response): 37 s on 16 vCPUs (AMD EPYC).", "pydefect, finite-size charge corrections, 48 runs: 2 to 3 s each on 4 vCPUs, summing to 1.9 min.", "Its runs, timed or not, include those on the perfect crystal, and any on an element, but not those behind its hull of competing phases."]}}